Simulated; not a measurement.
{"formula": "LaMgPd2Al", "space_group": "P4/nmm", "property": "electric field gradients and quadrupole couplings", "method": {"name": "r²SCAN", "program": "our DFT code", "known_error": "In our tests on 74 crystals, 83 quadrupole couplings of various elements lay typically 10% from the measured ones, and within 25% four times in five, though small ones can be far off."}, "notes": ["The gradients are for atoms at rest. Vzz is the tensor's principal value of largest size. A coupling is the size of eQVzz/h, for the isotope's tabulated quadrupole moment Q (Stone, IAEA, INDC(NDS)-0833, 2021). A site's number counts its element's sites in the structure's order."], "caution": "Some of these results are doubtful; see the notes after them.", "structure": {"origin_choice": 2, "cell": {"a": 4.355, "c": 10.945}, "sites": [["La", "2c", 0.25, 0.25, 0.2656], ["Mg", "2a", 0.75, 0.25, 0], ["Pd", "2b", 0.75, 0.25, 0.5], ["Pd", "2c", 0.25, 0.25, 0.8464], ["Al", "2c", 0.25, 0.25, 0.6132]], "relaxed_in": "r²SCAN", "starting_structure": "a calculated one, made by putting other elements into a structure from the Materials Project or the Crystallography Open Database and relaxing it with the learned potential PET-OMat"}, "values": {"sites": {"La": {"Vzz_1e21_V_per_m2": 3.24, "asymmetry": 0.0, "isotope": "139La", "quadrupole_coupling_size_MHz": 16.1, "highest_NQR_line_MHz": 3.45}, "Mg": {"Vzz_1e21_V_per_m2": 0.2, "asymmetry": 0.0, "isotope": "25Mg", "quadrupole_coupling_size_MHz": 0.953, "highest_NQR_line_MHz": 0.286}, "Pd1": {"Vzz_1e21_V_per_m2": 3.25, "asymmetry": 0.0, "isotope": "105Pd", "quadrupole_coupling_size_MHz": 51.9, "highest_NQR_line_MHz": 15.6}, "Pd2": {"Vzz_1e21_V_per_m2": -7.23, "asymmetry": 0.0, "isotope": "105Pd", "quadrupole_coupling_size_MHz": 115, "highest_NQR_line_MHz": 34.6}, "Al": {"Vzz_1e21_V_per_m2": -0.37, "asymmetry": 0.0, "Vzz_axis": "along c (towards a neighbouring Pd)", "isotope": "27Al", "quadrupole_coupling_size_MHz": 1.31, "highest_NQR_line_MHz": 0.393}}}, "ground_state": {"method": "r²SCAN", "program": "our DFT code", "energy_above_hull_meV_per_atom": 18, "magnetic_order": "none"}, "notes_on_the_results": {"notes": ["At Al, a coarser mesh of k-points changes the gradient by 6%.", "By Löwdin's projections, Al's p orbital along the axis of Vzz holds 0.79 electrons, and the two across it 0.74 each on average. These counts move charge from anions to cations, so they compare only between sites with like neighbours, and to about 0.03 electron. In our tests an imbalance of under 0.2 electron followed the gradient poorly.", "The gradient at Pd1 and Pd2 is what is left of large parts that cancel. In our repeats of gradients over 0.3 × 10²¹ V/m² that passed our other checks, our DFT code's and VASP's sizes differed by over a quarter at 3 of 36 sites of Pd and 12 of 55 of Pt.", "At La, Mg, Pd1 and Pd2, a coarser mesh of k-points may change the gradient by up to a quarter, or by 0.04 × 10²¹ V/m² where it is small."]}, "run_times": {"this_property": ["Our DFT code, r²SCAN single point with electric field gradients, 2 runs (10 atoms): 9 s (968 k-points) and 15 s (1,960 k-points) on 16 vCPUs (AMD EPYC).", "Our DFT code, r²SCAN single point (10 atoms, 432 k-points): 27 s on 4 vCPUs (AMD EPYC).", "Together these used 8.2 vCPU-minutes."]}}